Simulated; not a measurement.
{"formula": "Ti5FeIr4", "space_group": "P4/mmm", "property": "plasma frequency and Fermi velocity", "method": {"name": "r²SCAN", "program": "The DFT code and BoltzTraP2 26.3.1", "known_error": "In our tests on 28 metals, its plasma frequencies missed the measured ones by 13% in the median and were mostly too high, most of all in the magnets Fe and FeSn, at 1.7 and 2.6 times the measured."}, "notes": ["BoltzTraP2 interpolated the bands from 918 irreducible k-points. The sums over the Fermi surface are at 300 K, without spin–orbit coupling. The plasma frequency is Drude's, unscreened. All electrons are taken to have one mean free path λ, which isn't calculated. Correlations that make electrons heavier are left out.", "These are the figures of the magnetic order that is given, and can change much with that order.", "The remaining notes are on the crystal's structure and ground state.", "r²SCAN puts the magnetic metals Cr, Fe and Co too low in energy beside many of their compounds, so one that has been made can seem unstable, most of all where that element is among its competing phases.", "r²SCAN can give a metal moments that are too large, or that the real one lacks, and can choose the wrong order."], "values": {"plasma_frequency_eV": 4.15, "rms_fermi_velocity_1e5_m_per_s": 3.52, "resistivity_times_mean_free_path_1e-16_ohm_m2": 11.3, "lowest_plasma_frequency_eV": 4.06, "highest_plasma_frequency_eV": 4.19, "resistivity_times_mean_free_path_along_best_axis_1e-16_ohm_m2": 10.9, "resistivity_times_mean_free_path_along_worst_axis_1e-16_ohm_m2": 12.1, "spin_polarisation_of_current_percent": 20}, "structure": {"cell": {"a": 2.961, "c": 16.594}, "sites": [["Ti", "1a", 0, 0, 0], ["Ti", "2g", 0, 0, 0.2072], ["Ti", "2g", 0, 0, 0.4109], ["Fe", "1d", 0.5, 0.5, 0.5], ["Ir", "2h", 0.5, 0.5, 0.1062], ["Ir", "2h", 0.5, 0.5, 0.3094]], "relaxed_in": "r²SCAN", "starting_structure": "a calculated one from the Alexandria database"}, "ground_state": {"method": "r²SCAN", "program": "dft", "energy_above_hull_meV_per_atom": 38, "magnetic_order": "ferromagnetic"}, "notes_on_the_results": {"notes": ["The plasma frequency is 4.19 eV in the ab plane and 4.06 along c, with a root mean square of 4.15.", "The resistivity times λ is 10.9 × 10⁻¹⁶ Ω m² in the ab plane and 12.1 along c, with a harmonic mean of 11.3.", "The mean plasma frequency is 3.22 eV for the majority spin and 2.62 eV for the minority spin, which add in squares. In these sums the two spins have 0.50 and 0.28 states per eV and atom, with root-mean-square velocities of 3.40 and 3.71 × 10⁵ m/s. With one relaxation time, the current's spin polarisation is 20%, in favour of the majority spin."]}, "run_times": {"this_property": ["r²SCAN single point with band energies, 8 runs (10 atoms, 1,152 k-points, spin-polarised): from 33 s (bands at 156 k-points) to 2.2 min (bands at 320 k-points) on 16 vCPUs (Intel Xeon), summing to 9.8 min.", "BoltzTraP2, band interpolation and Boltzmann transport, 4 runs (10 atoms): from 6 s (21 bands, 63 irreducible k-points) to 14 s (23 bands, 918 irreducible k-points) on 4 vCPUs (AMD EPYC), summing to 37 s.", "Together these used 2.6 vCPU-hours."]}}